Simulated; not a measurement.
{"film": "Ir", "face": "Ir(111)", "precursor": "Ir(MeCp)(chd)", "co_reactants": ["CH3CH(CH3)OH"], "abbreviations": {"MeCpH": "1-methylcyclopentadiene, C6H8", "MeCp": "methylcyclopentadienyl, C6H7", "chd": "1,3-cyclohexadiene, C6H8", "C6H6": "benzene, C6H6"}, "about": "A calculated cycle of thermal atomic layer deposition (ALD), in growth on one face of the film itself, so it says nothing of nucleation on another material. Its values are calculated, and use a measurement only where they say so. The precursor and the process may never have been tried, and volatility wasn't calculated. * marks an adsorbed species, (g) a gas and (s) a solid. Formulas show which atoms are joined, and no multiple bonds.", "caveat": "In rev-vdW-DF2's tests of this slab with Cl, CO and an adatom, a finer k-mesh than the energies' moved an energy of adsorption by up to 0.02 eV (1.0%), a wider cell (where the site was the same) by 0.05 eV (2.3%), and more held layers by 0.06 eV (2.9%), where the percentages are of those energies' mean size.", "series": ["Thermal ALD on Ir(111) with CH3CH(CH3)OH, in which the metal's precursor changes", "Thermal ALD on Ir(111) from Ir(MeCp)(chd), in which the co-reactant changes", "Thermal ALD from Ir(MeCp)(chd) and CH3CH(CH3)OH, in which the film or its face changes"], "conditions": "Ir(MeCp)(chd) at 10 Pa for 2 s, then CH3CH(CH3)OH at 100 Pa for 10 s, each followed by 5 s in vacuum.", "method": {"slab": "The slab was cut from the crystal at rev-vdW-DF2's lattice (a = 3.859 Å), and is 11.1 Å thick, with its lowest 67% of atoms held.", "dft": "Plane-wave PAW DFT in our DFT code. Each adsorbed fragment and each step was calculated alone on a slab about 11 to 14 Å wide. Learned potentials proposed poses and paths, and rev-vdW-DF2 gave the structures and the adsorbates' harmonic vibrations. r²SCAN+rVV10, optB88-vdW and RPBE are single points on those. optB88-vdW is close kin to rev-vdW-DF2, so their agreement shows little. RPBE has no dispersion, and can leave a molecule unbound on those structures, which acts as a false barrier to its landing, so its kinetics means little for bulky precursors.", "network": "The steps were listed by rule: the loss of each ligand, the scissions of small fragments, chosen transfers of H and of ligands, and the ways to volatile products. A step outside that list may be faster. A metal complex or silane that any of our cycles doses is taken only in the pose in which it lands, even where a step makes it on the face. Some have a form that is lower by 0.2 to about 2 eV, so such a step can be far too slow. A larger ligand breaks down only by the one or two routes that a rough search with the learned potential PET-MAD found easiest, and takes H in one order. That choice matters: for one Ru precursor, adding other cycles' carbon fragments cut the growth 7 to 600 times, and the precursor's own deposition thousands of times.", "rates": "Harmonic transition-state theory, on the adsorbates' own modes less a saddle's lowest, with those under 50 cm⁻¹ raised to that, and ideal gases with their full entropy. There's no tunnelling, and equivalent paths count once. Diffusion and a molecule's landing in its adsorbed state are assumed to have no barrier. An atom joins or leaves a solid, with no barrier, as a bare adatom. On a flat face a lone one usually lies well above the solid, so the last ligand may leave more easily at a real step or island. A metal atom can also do so with one of the face's O, as at a kink, and in a further run with one halogen. Either can give etching, which may or may not be real. Where DFT's layers of a compound film's own elements, or of Al or Zn, gather into islands, atoms also pass straight between those and the solids, which can speed etching as well as growth, though a step's values are a lone adatom's. Other atoms first have to leave theirs.", "simulation": "Our own mean-field rate equations, with 15 sites a nm² and nothing fitted to measurements, ran from the clean face for up to 100 cycles. Residues can go on building up for thousands, so even a growth that isn't marked as still changing may later fall, or stop. By-products never return, one with a metal, Si or B but no C or H leaves no faster than its vapour pressure in that functional allows (where it isn't also a reactant, and the calculated solids and 100 Pa of O2 can make it up; RPBE's is often many powers of ten above the others', and can give false etching), and the face keeps its structure. In a cycle, residues stay on top and block the face, and a solid that their chemical potentials favour is only noted. The precursor was also run by itself, on the steps that all its cycles on this face share, and once more with its metal's carbides, nitrides, oxides and phosphides free to grow and one atomic layer of the film within reach. Any carbon of its own can also become graphite, with no barrier, in a third such run, and in no other. In those three its own O, and its N except on a nitride, are crowded as its other fragments are. No other solid has a surface of its own, so the model can miss the growth of an oxide that ends a real window. The cycles ended sooner only where they repeated exactly, or were very slow to integrate. Any others are marked as still changing if their deposit varied by over 5% plus 0.005 atoms a nm² in the last 30, unless they swing. A swing's mean can depend on the time steps. Bare foreign adatoms that are under 1e-20 a site name no solid, unless the face also holds islands of them, or bare carbon chains.", "crowding": "A fragment's binding weakens as in DFT's layers of it, or of one with the same two or more atoms other than H, and steeply beyond the densest, which a small cell can make too sharp for a large ligand. Any other, and NH3, is raised by the layer's spreading pressure times its van der Waals footprint, and if it's volatile by at most its binding. Any attraction in DFT's layers is left out, unless single atoms gather into islands. A gas with a calculated vapour pressure counts as volatile above 1e-4 Pa, a sharp switch that can itself start or stop the growth. Only this cycle's own layers lend their curves, so another cycle on this face may crowd the same fragment differently. A molecule that may lie on top of the layer takes almost no room, so one that evaporates slowly can pile up past a layer. A metal complex's saddle is raised as its reactants are, and any other by the mean of its two sides. There are no hydrogen bonds between unlike species, so NH3 and H2O are hindered too much. In 5678 of our rev-vdW-DF2 calculations of a fragment or a saddle in a layer of another, made after this rule was chosen, the mean rise was 0.52 eV, and 0.80 eV by this rule, whose mean error was 0.50 eV (77% of the rises' mean size). 40% of those layers were of O, CO, Cl or F, and 75% on pure metals. A full layer can jam, since a step's products need their whole size in it, which can give a false lack of growth. Growth can be very sensitive to those sizes: making one residue 7% smaller cut one cycle's a hundredfold, and giving fragments that differ only in H their own sizes, in place of one, moved some onsets by over 200 K, in several functionals alike. The model also assumes that H crowds only H, that bare metal atoms crowd only each other, that a co-reactant's own O, N, halogen, Si, B, Al or Zn species crowd only each other (but for O beside a halide or oxide precursor), and that all the rest crowd each other. In DFT's layers those groups do crowd each other. The assumption stands in for a real layer's defects and for reactions on top of it, so the groups' amounts can add up to more than a real face holds. One further run has a single group. Where a layer was calculated in two cells, and its lone fragment binds more strongly in the wider one than in the narrower, that gain counts as part of the crowding here, also for the fragments that take its curve, and so isn't in the printed steps."}, "checks_against_measurements": ["This model missed our pass mark against published processes (70% of each outcome right, and temperatures within 50 K, better than guessing their median and 75% in order). So did an earlier version, whose cases guided its changes. It ran at its own doses, on flat faces, and is fitted to no case, but wasn't built blind to any. Growth counted, self-limited or not, at any temperature that the paper tried, unless one foreign solid stayed favoured. The figures are rev-vdW-DF2's. Its new cases are too few for a pass. Of 6 processes that grew the metal, it grew it in 3, but all of those are just old cases with one more dose. In 6 that grew an oxide or a nitride, it grew no metal, but nothing else either. For 7 precursors, its temperatures of decomposition were a mean 219 K from the published ones (42% of the absolute temperature; +162 K with its sign), or 120 K (23%; +40 K) if their carbon can become graphite, against 85 K for guessing their median. Many of the published ones are only upper bounds, and one is disputed. On the old cases, which are no test of the changes, it grew the metal in 19 of the 24 that did (RPBE in 4, and rev-vdW-DF2 in 2 if every adsorbate crowds every other), and wrongly in 3 of the 11 that didn't. It was off by 78 K (16%; +58 K) in 18 lowest reported temperatures of growth, against 47 K for guessing, and by 267 K (50%; +255 K) in 8 of decomposition, or 126 K (24%; +37 K) with graphite, against 86 K. Temperatures outside 50 to 650 °C count as those ends, and without graphite 9 of the 15 precursors didn't decompose below 650 °C. Most of the processes that grew the metal burn the ligands of Ru, Rh or Ir, and none confirms the model's growth from a chloride, or of a silicide or an aluminide.", "Against the tabulated enthalpies of 26 whole reactions of 12 precursors (halides, carbonyls and RuO₄), for each molecule of precursor, the mean absolute error was 1.57 eV (47% of the mean size) in rev-vdW-DF2, 1.59 (47%) in r²SCAN+rVV10, 1.94 (57%) in optB88-vdW and 1.76 (52%) in RPBE. Every one was too far uphill in every method, so the methods' spread doesn't show this error. VASP repeated three of them in all but RPBE, and was a further 0.05 to 0.36 eV uphill (2% to 13% of the error). In rev-vdW-DF2, 93 differences between them of over 0.3 eV (5.1 on average) were 15% off, and 95% had the right sign. So rev-vdW-DF2 missed our pass mark (0.5 eV and 15%). For 3 that burn two precursors' ligands, the mean absolute error was 5.53 eV (8.9% of the mean size) in rev-vdW-DF2, 4.46 (7.1%) in r²SCAN+rVV10, 5.67 (9.1%) in optB88-vdW and 4.88 (7.8%) in RPBE. So rev-vdW-DF2 missed our pass mark (the same).", "Against 15 barriers of small molecules on Ru, Rh, Ir and NiAl, derived from measurements (three are those of functionals that match molecular beams, one of them RPBE), the mean absolute error was 0.41 eV (46% of the mean size) in rev-vdW-DF2, 0.50 (55%) in r²SCAN+rVV10, 0.35 (39%) in optB88-vdW and 0.16 (18%) in RPBE. On average rev-vdW-DF2 put the 7 from the gas 0.56 eV (77%) too low, the 5 splittings on the surface 0.29 eV (31%) too low and the 3 recombinations 0.28 eV (22%) too high. In rev-vdW-DF2, 29 differences between them of over 0.2 eV (0.87 on average) were 58% off, and 86% had the right sign. So rev-vdW-DF2 missed our pass mark (0.2 eV and 25%, with differences under 50% off and 85% right in sign). RPBE met it. Trends between faces are barely tested. No measured case had a halogen, a precursor or a large ligand, or was on Mo or a silicide.", "Against 9 binding energies of H, O and small molecules on Ru, Rh and Ir, derived from measurements, the mean absolute error was 0.33 eV (29% of the mean size) in rev-vdW-DF2, 0.49 (43%) in r²SCAN+rVV10, 0.33 (29%) in optB88-vdW and 0.29 (25%) in RPBE. In rev-vdW-DF2, all of them were too strong. RPBE's error is mostly that of NH₃ and two alkanes, which it binds too weakly or not at all. In rev-vdW-DF2, 7 differences between them of over 0.2 eV (0.61 on average) were 25% off, and 100% had the right sign. So rev-vdW-DF2 missed our pass mark (0.2 eV and 25%, with differences under 50% off and 85% right in sign). Trends between faces are barely tested. No measured case had a halogen, a precursor or a large ligand, or was on Mo or a compound."], "this_network": {"fragments": 92, "steps": {"with a saddle": 119, "with an estimated top": 4}, "layers": 12}, "how_steps_are_given": "Each functional's list is the reaction energy and the barrier (electronic, in eV), and log10 of the rate constant per second at 200, 300 and 400 °C. All are for the bare face, and count from reactants that lie apart, so crowding changes them. A rate is the constant times each reactant's coverage, and a landing's is for one site at its dose's pressure. The bonds and the prefactor are rev-vdW-DF2's, and the prefactor goes with the electronic barrier at 300 °C. The lists of fastest steps rank only scissions, chosen transfers and desorption, and not additions or most other reverse steps, which may be faster.", "cycle": {"simulation": "rev-vdW-DF2's at 400 °C", "outcome": "no growth of Ir, with solid C favoured", "route": "A closed route for one unit of film, which doesn't run at any useful rate. It's pieced together from the commonest steps in any of that simulation's cycles, with a preference for taking up a co-reactant and for ordinary by-products.", "net": {"reaction": "Ir(MeCp)(chd)(g) + 9/2 CH3CH(CH3)OH(g) → Ir(s) + 9/2 CH3C(CH3)O(g) + 6 C2H4(g)", "electronic energy, and free energy at 200, 300 and 400 °C with each gas at 1 bar, in eV": {"rev-vdW-DF2": [3.86, -1.23, -2.16, -3.09], "r²SCAN+rVV10": [4.35, -0.74, -1.67, -2.59], "optB88-vdW": [3.42, -1.67, -2.6, -3.53], "RPBE": [2.18, -2.91, -3.84, -4.76]}, "agreement": "The functionals agree on the sign at 300 °C, where they differ by up to 2.17 eV, or 85% of its mean size.", "by_other_methods": {"about": "Enthalpy at 298 K, partly from measurement. The gases and the solid's free atoms are in each method, in Gaussians, with rev-vdW-DF2's vibrations. The atoms condense by their elements' measured enthalpies of sublimation (CRC Handbook, 2000), and a compound forms from its elements in rev-vdW-DF2. It has no spin–orbit coupling, whose lowering of a heavy atom would put deposition further downhill. No rate or simulation uses it. Against the tabulated enthalpies of 12 reductions of gaseous halides and oxides by H₂, the mean absolute error was 0.46 eV (20% of the mean size) in ωB97M-V, 0.55 (23%) in ωB97M(2) and 0.35 (15%) in CCSD(T). So ωB97M-V missed our pass mark (0.5 eV and 15%). On the 26 reactions by which the slabs' methods were checked, the mean absolute error was 0.72 eV (21% of the mean size) in ωB97M-V, 0.85 (25%) in ωB97M(2) and 0.32 (9.4%) in CCSD(T). On the 3 that burn ligands, the mean absolute error was 1.68 eV (2.7% of the mean size) in ωB97M-V, 1.68 (2.7%) in ωB97M(2) and 0.32 (2.1%) in CCSD(T) (on the 1 that gave a value). No scored case had Rh or Ir.", "enthalpy_at_25_°C_eV": {"CCSD(T)": 3.88, "ωB97M-V": 3.64, "ωB97M(2)": 4.59}}}, "doses": [{"dose": "Ir(MeCp)(chd)", "sum": "Ir(MeCp)(chd)(g) + 7 C* → Ir(s) + 2 CCHCHCHC* + 9 CH*", "steps": [{"step": "Ir(MeCp)(chd)(g) → Ir(MeCp)(chd)*", "rev-vdW-DF2": [-1.18, 0.0, 3.6, 3.6, 3.6], "r²SCAN+rVV10": [-1.57, 0.0, 3.6, 3.6, 3.6], "optB88-vdW": [-1.26, 0.0, 3.6, 3.6, 3.6], "RPBE": [0.53, 0.53, -7.6, -6.5, -5.7]}, {"step": "Ir(MeCp)(chd)* → Ir(cyclo[CH2CHCHCHCHCH])(MeCp)* + H*", "rev-vdW-DF2": [-2.83, 0.49, 8.9, 9.8, 10.4], "r²SCAN+rVV10": [-3.16, 0.63, 7.4, 8.5, 9.3], "optB88-vdW": [-2.6, 0.49, 9.0, 9.8, 10.4], "RPBE": [-1.2, 0.03, 13.0, 13.1, 13.1], "bonds_at_the_saddle": "C–H 1.60 Å", "log10_prefactor": 14.1}, {"step": "Ir(cyclo[CH2CHCHCHCHCH])(MeCp)* → Ir(MeCp)* + cyclo[CH2CHCHCHCHCH]*", "rev-vdW-DF2": [-0.78, 0.68, 6.1, 7.5, 8.5], "r²SCAN+rVV10": [-0.84, 0.73, 5.6, 7.1, 8.2], "optB88-vdW": [-0.82, 0.63, 6.7, 8.0, 8.9], "RPBE": [-1.55, 0.23, 10.9, 11.5, 11.9], "bonds_at_the_saddle": "Ir–C 2.55 Å", "log10_prefactor": 13.5}, {"step": "Ir(MeCp)* → Ir(cyclo[C(CH2)CHCHCHCH])* + H*", "rev-vdW-DF2": [0.12, 0.96, 3.4, 4.9, 6.0], "r²SCAN+rVV10": [0.01, 1.03, 2.7, 4.4, 5.5], "optB88-vdW": [0.18, 0.98, 3.2, 4.8, 5.9], "RPBE": [0.49, 1.1, 1.9, 3.7, 5.0], "bonds_at_the_saddle": "C–H 1.94 Å", "log10_prefactor": 13.4}, {"step": "Ir(cyclo[C(CH2)CHCHCHCH])* → Ir* + cyclo[C(CH2)CHCHCHCH]*", "rev-vdW-DF2": [0.07, 1.01, 1.9, 3.5, 4.7], "r²SCAN+rVV10": [0.05, 1.06, 1.4, 3.1, 4.4], "optB88-vdW": [0.14, 1.14, 0.5, 2.4, 3.8], "RPBE": [0.63, 1.66, -5.0, -2.1, -0.1], "bonds_at_the_saddle": "Ir–C 2.20 Å", "log10_prefactor": 12.5}, {"step": "cyclo[CH2CHCHCHCHCH]* → C6H6* + H*", "rev-vdW-DF2": [-0.47, 0.44, 9.3, 9.9, 10.4], "r²SCAN+rVV10": [-0.54, 0.41, 9.6, 10.2, 10.6], "optB88-vdW": [-0.41, 0.54, 8.2, 9.0, 9.6], "RPBE": [-0.35, 0.55, 8.1, 9.0, 9.6], "bonds_at_the_saddle": "C–H 1.50 Å", "log10_prefactor": 13.8}, {"step": "cyclo[C(CH2)CHCHCHCH]* → cyclo[C(CH)CHCHCHCH]* + H*", "rev-vdW-DF2": [0.59, 1.1, 2.6, 4.4, 5.7], "r²SCAN+rVV10": [0.54, 1.11, 2.6, 4.4, 5.7], "optB88-vdW": [0.68, 1.21, 1.4, 3.4, 4.9], "RPBE": [0.67, 1.19, 1.7, 3.7, 5.1], "bonds_at_the_saddle": "C–H 1.51 Å", "log10_prefactor": 14.1}, {"step": "C6H6* → cyclo[CCHCHCHCHCH]* + H*", "rev-vdW-DF2": [0.56, 1.2, 2.2, 4.2, 5.7], "r²SCAN+rVV10": [0.47, 1.16, 2.6, 4.5, 5.9], "optB88-vdW": [0.62, 1.29, 1.2, 3.4, 4.9], "RPBE": [0.6, 1.26, 1.6, 3.7, 5.2], "bonds_at_the_saddle": "C–H 1.58 Å", "log10_prefactor": 14.7}, {"step": "cyclo[C(CH)CHCHCHCH]* → cyclo[C(C)CHCHCHCH]* + H*", "rev-vdW-DF2": [0.02, 0.63, 7.7, 8.7, 9.4], "r²SCAN+rVV10": [-0.04, 0.61, 8.0, 8.9, 9.6], "optB88-vdW": [0.08, 0.71, 6.9, 8.0, 8.8], "RPBE": [0.07, 0.69, 7.1, 8.2, 9.0], "bonds_at_the_saddle": "C–H 1.49 Å", "log10_prefactor": 14.3}, {"step": "cyclo[CCHCHCHCHCH]* → cyclo[CCCHCHCHCH]* + H*", "rev-vdW-DF2": [0.26, 1.01, 3.8, 5.6, 6.9], "r²SCAN+rVV10": [0.37, 1.17, 2.1, 4.2, 5.7], "optB88-vdW": [0.09, 0.84, 5.6, 7.1, 8.1], "RPBE": [-0.25, 0.51, 9.1, 10.0, 10.7], "bonds_at_the_saddle": "C–H 1.23 Å", "log10_prefactor": 14.5}, {"step": "cyclo[CCCHCHCHCH]* → CCHCHCHCHC*", "rev-vdW-DF2": [-0.6, 1.0, 3.3, 5.1, 6.3], "r²SCAN+rVV10": [-0.85, 1.04, 2.9, 4.7, 6.0], "optB88-vdW": [-0.36, 1.08, 2.5, 4.4, 5.7], "RPBE": [-0.09, 1.03, 3.0, 4.8, 6.1], "bonds_at_the_saddle": "C–C 1.85 Å", "log10_prefactor": 13.9}, {"step": "cyclo[C(C)CHCHCHCH]* → cyclo[C(C)CCHCHCH]* + H*", "rev-vdW-DF2": [0.34, 0.98, 4.6, 6.3, 7.4], "r²SCAN+rVV10": [0.34, 1.02, 4.2, 5.9, 7.1], "optB88-vdW": [0.28, 0.96, 4.9, 6.5, 7.6], "RPBE": [0.17, 0.84, 6.1, 7.5, 8.5], "bonds_at_the_saddle": "C–H 1.47 Å", "log10_prefactor": 14.9}, {"step": "cyclo[C(C)CCHCHCH]* → CCHCHCHCC*", "rev-vdW-DF2": [-0.29, 0.95, 4.1, 5.8, 7.0], "r²SCAN+rVV10": [-0.3, 1.03, 3.2, 5.1, 6.4], "optB88-vdW": [-0.37, 0.93, 4.3, 6.0, 7.2], "RPBE": [-0.51, 0.8, 5.7, 7.1, 8.2], "bonds_at_the_saddle": "C–C 1.96 Å", "log10_prefactor": 14.2}, {"step": "CCHCHCHCHC* → CCHCHCHCC* + H*", "rev-vdW-DF2": [0.47, 1.58, -1.3, 1.4, 3.4], "r²SCAN+rVV10": [0.55, 1.74, -3.0, 0.0, 2.2], "optB88-vdW": [0.34, 1.5, -0.5, 2.1, 4.0], "RPBE": [0.12, 1.29, 1.7, 4.0, 5.5], "bonds_at_the_saddle": "C–H 1.41 Å", "log10_prefactor": 15.3}, {"step": "CCHCHCHCC* → CCHCHCHC* + C*", "times": "2", "rev-vdW-DF2": [-0.56, 0.9, 4.0, 5.6, 6.7], "r²SCAN+rVV10": [-0.75, 0.92, 3.8, 5.4, 6.6], "optB88-vdW": [-0.4, 1.0, 3.0, 4.8, 6.0], "RPBE": [-0.23, 1.04, 2.5, 4.4, 5.7], "bonds_at_the_saddle": "C–C 1.92 Å", "log10_prefactor": 13.5}, {"step": "C* + H* → CH*", "times": "9", "rev-vdW-DF2": [-0.47, 0.63, 6.5, 7.6, 8.4], "r²SCAN+rVV10": [-0.37, 0.68, 6.0, 7.2, 8.1], "optB88-vdW": [-0.5, 0.66, 6.2, 7.3, 8.2], "RPBE": [-0.54, 0.62, 6.6, 7.7, 8.5], "bonds_at_the_saddle": "C–H 1.53 Å", "log10_prefactor": 13.2}, {"step": "Ir* → Ir(s)", "reaction_energy_eV": {"rev-vdW-DF2": -1.83, "r²SCAN+rVV10": -1.93, "optB88-vdW": -1.73, "RPBE": -1.72}}]}, {"dose": "CH3CH(CH3)OH", "sum": "9/2 CH3CH(CH3)OH(g) + 2 CCHCHCHC* + 9 CH* → 9/2 CH3C(CH3)O(g) + 6 C2H4(g) + 7 C*", "steps": [{"step": "CH3CH(CH3)OH(g) → CH3CH(CH3)OH*", "times": "9/2", "rev-vdW-DF2": [-0.86, 0.0, 5.0, 5.0, 4.9], "r²SCAN+rVV10": [-1.09, 0.0, 5.0, 5.0, 4.9], "optB88-vdW": [-0.91, 0.0, 5.0, 5.0, 4.9], "RPBE": [0.03, 0.03, 0.3, 0.6, 0.8]}, {"step": "CH3CH(CH3)OH* → CH3CH(CH3)O* + H*", "times": "9/2", "rev-vdW-DF2": [0.05, 0.71, 7.0, 8.0, 8.6], "r²SCAN+rVV10": [-0.05, 0.75, 6.6, 7.6, 8.3], "optB88-vdW": [0.05, 0.75, 6.6, 7.6, 8.3], "RPBE": [0.33, 0.9, 5.0, 6.3, 7.2], "bonds_at_the_saddle": "O–H 1.46 Å", "log10_prefactor": 14.2}, {"step": "CH3CH(CH3)O* → CH3C(CH3)O* + H*", "times": "9/2", "rev-vdW-DF2": [-0.27, 0.25, 12.0, 12.2, 12.4], "r²SCAN+rVV10": [-0.34, 0.25, 12.0, 12.2, 12.4], "optB88-vdW": [-0.19, 0.28, 11.7, 11.9, 12.1], "RPBE": [-0.04, 0.2, 12.5, 12.6, 12.7], "bonds_at_the_saddle": "C–H 1.54 Å", "log10_prefactor": 14.4}, {"step": "CCHCHCHC* → CHCHCHC* + C*", "times": "2", "rev-vdW-DF2": [0.59, 1.66, -4.9, -1.9, 0.2], "r²SCAN+rVV10": [0.45, 1.64, -4.8, -1.8, 0.3], "optB88-vdW": [0.71, 1.67, -5.1, -2.1, 0.1], "RPBE": [0.73, 1.72, -5.6, -2.5, -0.3], "bonds_at_the_saddle": "C–C 2.58 Å", "log10_prefactor": 12.6}, {"step": "CH3C(CH3)O* → CH3C(CH3)O(g)", "times": "9/2", "rev-vdW-DF2": [0.82, 0.82, 10.6, 12.0, 13.0], "r²SCAN+rVV10": [1.09, 1.09, 7.7, 9.6, 10.9], "optB88-vdW": [0.81, 0.81, 10.7, 12.1, 13.0], "RPBE": [-0.49, 0.0, 13.0, 13.1, 13.1], "log10_prefactor": 19.2}, {"step": "CHCHCHC* → CCHCHC* + H*", "times": "2", "rev-vdW-DF2": [-0.28, 0.32, 11.0, 11.4, 11.7], "r²SCAN+rVV10": [-0.36, 0.27, 11.6, 11.9, 12.1], "optB88-vdW": [-0.21, 0.43, 9.9, 10.5, 11.0], "RPBE": [-0.22, 0.39, 10.3, 10.8, 11.2], "bonds_at_the_saddle": "C–H 1.46 Å", "log10_prefactor": 14.3}, {"step": "CCHCHC* → CHCHC* + C*", "times": "2", "rev-vdW-DF2": [0.53, 1.65, -3.9, -0.9, 1.2], "r²SCAN+rVV10": [0.42, 1.69, -4.3, -1.3, 0.9], "optB88-vdW": [0.54, 1.65, -4.0, -0.9, 1.2], "RPBE": [0.57, 1.69, -4.3, -1.2, 0.9], "bonds_at_the_saddle": "C–C 2.13 Å", "log10_prefactor": 13.6}, {"step": "CHCHC* → CHC* + CH*", "times": "2", "rev-vdW-DF2": [0.0, 1.27, 0.6, 2.9, 4.5], "r²SCAN+rVV10": [-0.08, 1.32, 0.2, 2.5, 4.1], "optB88-vdW": [0.05, 1.3, 0.4, 2.7, 4.3], "RPBE": [0.01, 1.29, 0.5, 2.8, 4.4], "bonds_at_the_saddle": "C–C 2.00 Å", "log10_prefactor": 14.1}, {"step": "CHC* → CH* + C*", "times": "2", "rev-vdW-DF2": [-0.72, 0.72, 5.1, 6.4, 7.3], "r²SCAN+rVV10": [-0.79, 0.73, 5.1, 6.4, 7.3], "optB88-vdW": [-0.68, 0.74, 5.0, 6.3, 7.2], "RPBE": [-0.65, 0.76, 4.8, 6.1, 7.1], "bonds_at_the_saddle": "C–C 2.29 Å", "log10_prefactor": 12.8}, {"step": "CH* → C* + H*", "rev-vdW-DF2": [0.47, 1.1, 2.6, 4.5, 5.8], "r²SCAN+rVV10": [0.37, 1.05, 3.2, 4.9, 6.2], "optB88-vdW": [0.5, 1.17, 1.9, 3.9, 5.3], "RPBE": [0.54, 1.17, 1.9, 3.9, 5.3], "bonds_at_the_saddle": "C–H 1.53 Å", "log10_prefactor": 14.2}, {"step": "2 CH* → C2H2*", "times": "6", "rev-vdW-DF2": [0.63, 1.26, -0.6, 1.8, 3.5], "r²SCAN+rVV10": [0.71, 1.31, -1.2, 1.3, 3.0], "optB88-vdW": [0.56, 1.23, -0.3, 2.0, 3.6], "RPBE": [0.58, 1.23, -0.3, 2.0, 3.6], "bonds_at_the_saddle": "C–C 2.33 Å", "log10_prefactor": 12.9}, {"step": "C2H2* + H* → CH2CH*", "times": "6", "rev-vdW-DF2": [0.35, 0.67, 5.7, 6.9, 7.8], "r²SCAN+rVV10": [0.48, 0.69, 5.4, 6.7, 7.6], "optB88-vdW": [0.29, 0.71, 5.3, 6.6, 7.5], "RPBE": [0.29, 0.67, 5.7, 6.9, 7.8], "bonds_at_the_saddle": "C–H 1.37 Å", "log10_prefactor": 12.8}, {"step": "CH2CH* + H* → C2H4*", "times": "6", "rev-vdW-DF2": [0.17, 0.45, 8.0, 8.8, 9.4], "r²SCAN+rVV10": [0.25, 0.45, 8.0, 8.8, 9.4], "optB88-vdW": [0.08, 0.48, 7.6, 8.5, 9.2], "RPBE": [0.06, 0.45, 8.0, 8.8, 9.4], "bonds_at_the_saddle": "C–H 1.48 Å", "log10_prefactor": 12.7}, {"step": "C2H4* → C2H4(g)", "times": "6", "rev-vdW-DF2": [1.39, 1.39, 2.7, 5.1, 6.8], "r²SCAN+rVV10": [1.6, 1.6, 0.4, 3.2, 5.2], "optB88-vdW": [1.35, 1.35, 3.1, 5.5, 7.1], "RPBE": [0.61, 0.61, 11.0, 12.0, 12.7], "log10_prefactor": 17.3}]}]}, "competing_reactions": {"fastest_steps_of_each_reactant_and_ligand": {"Ir(MeCp)(chd)*": [{"step": "Ir(MeCp)(chd)* → Ir(chd)* + (MeCp)*", "note": "Its top isn't a converged saddle, but is held where a learned potential's was.", "rev-vdW-DF2": [-2.94, 0.32, 9.7, 10.1, 10.4], "r²SCAN+rVV10": [-3.18, 0.25, 10.5, 10.8, 11.0], "optB88-vdW": [-2.81, 0.43, 8.5, 9.1, 9.6], "RPBE": [-2.25, 1.01, 2.3, 4.0, 5.2], "log10_prefactor": 12.9}, {"step": "Ir(MeCp)(chd)* → Ir(cyclo[CH2CHCHCHCHCH])(MeCp)* + H*", "values": "as above"}, {"step": "Ir(MeCp)(chd)* → Ir(cyclo[C(CH2)CHCHCHCH])(chd)* + H*", "rev-vdW-DF2": [-2.82, 0.6, 7.7, 8.8, 9.5], "r²SCAN+rVV10": [-3.1, 0.62, 7.5, 8.6, 9.3], "optB88-vdW": [-2.63, 0.71, 6.6, 7.8, 8.7], "RPBE": [-1.71, 0.58, 8.0, 9.0, 9.7], "bonds_at_the_saddle": "C–H 1.44 Å", "log10_prefactor": 14.1}, {"step": "Ir(MeCp)(chd)* → Ir(MeCp)(chd)(g)", "rev-vdW-DF2": [1.18, 1.18, 5.9, 8.1, 9.6], "r²SCAN+rVV10": [1.57, 1.57, 1.8, 4.6, 6.6], "optB88-vdW": [1.26, 1.26, 5.0, 7.3, 8.9], "RPBE": [-0.53, 0.0, 13.0, 13.1, 13.1], "log10_prefactor": 18.5}], "CH3CH(CH3)OH*": [{"step": "CH3CH(CH3)OH* → CH3CH(CH3)OH(g)", "rev-vdW-DF2": [0.86, 0.86, 8.1, 9.6, 10.6], "r²SCAN+rVV10": [1.09, 1.09, 5.7, 7.6, 8.9], "optB88-vdW": [0.91, 0.91, 7.6, 9.1, 10.2], "RPBE": [-0.03, 0.0, 13.0, 13.1, 13.1], "log10_prefactor": 17.2}, {"step": "CH3CH(CH3)OH* → CH3CH(CH3)O* + H*", "values": "as above"}, {"step": "CH3CH(CH3)OH* → CH3C(CH3)OH* + H*", "rev-vdW-DF2": [-0.17, 0.8, 6.6, 7.8, 8.7], "r²SCAN+rVV10": [-0.3, 0.85, 6.1, 7.4, 8.4], "optB88-vdW": [-0.1, 0.86, 5.9, 7.3, 8.3], "RPBE": [0.25, 0.94, 5.1, 6.6, 7.7], "bonds_at_the_saddle": "C–H 1.86 Å", "log10_prefactor": 14.9}], "(MeCp)*": [{"step": "(MeCp)* → cyclo[C(CH2)CHCHCHCH]* + H*", "rev-vdW-DF2": [-0.49, 0.51, 9.1, 9.9, 10.4], "r²SCAN+rVV10": [-0.62, 0.43, 9.9, 10.5, 11.0], "optB88-vdW": [-0.43, 0.61, 8.0, 9.0, 9.6], "RPBE": [-0.32, 0.66, 7.5, 8.5, 9.3], "bonds_at_the_saddle": "C–H 1.38 Å", "log10_prefactor": 14.3}], "chd*": [{"step": "chd* → cyclo[CH2CHCHCHCHCH]* + H*", "rev-vdW-DF2": [-0.48, 0.44, 9.2, 9.8, 10.3], "r²SCAN+rVV10": [-0.6, 0.4, 9.6, 10.2, 10.6], "optB88-vdW": [-0.42, 0.53, 8.2, 9.0, 9.6], "RPBE": [-0.35, 0.56, 7.9, 8.8, 9.4], "bonds_at_the_saddle": "C–H 1.48 Å", "log10_prefactor": 13.7}, {"step": "chd* → chd(g)", "rev-vdW-DF2": [2.53, 2.53, -7.9, -3.2, 0.0], "r²SCAN+rVV10": [2.96, 2.96, -12.5, -7.0, -3.3], "optB88-vdW": [2.38, 2.38, -6.3, -1.9, 1.1], "RPBE": [0.81, 0.81, 10.5, 11.9, 12.9], "log10_prefactor": 19.0}]}, "the_precursor_alone": {"about": "One dose and purge of the precursor on the clean face at 400 °C, in rev-vdW-DF2's simulation.", "gases_given_off_less_taken_up_per_nm2": {"H2(g)": 6.2, "Ir(MeCp)(chd)(g)": -1.7, "C6H6(g)": 0.55}, "left_on_each_nm2": {"CCHCHCHC*": 2.6, "CCHCHC*": 0.82, "C*": 0.56}, "one_of_its_routes": "Ir(MeCp)(chd)(g) → Ir(s) + C6H6(g) + CCHCHCHC* + 3 H2(g) + C*", "steps": [{"step": "Ir(MeCp)(chd)(g) → Ir(MeCp)(chd)*", "values": "as above"}, {"step": "Ir(MeCp)(chd)* → Ir(chd)* + (MeCp)*", "values": "as above"}, {"step": "Ir(chd)* → Ir(cyclo[CH2CHCHCHCHCH])* + H*", "rev-vdW-DF2": [-0.08, 0.57, 8.1, 8.8, 9.4], "r²SCAN+rVV10": [-0.14, 0.59, 7.8, 8.7, 9.2], "optB88-vdW": [-0.04, 0.58, 8.0, 8.8, 9.3], "RPBE": [0.04, 0.87, 4.9, 6.2, 7.2], "bonds_at_the_saddle": "C–H 1.53 Å", "log10_prefactor": 13.9}, {"step": "Ir(cyclo[CH2CHCHCHCHCH])* → Ir* + cyclo[CH2CHCHCHCHCH]*", "rev-vdW-DF2": [0.1, 0.68, 4.5, 5.6, 6.4], "r²SCAN+rVV10": [0.0, 0.62, 5.2, 6.2, 6.9], "optB88-vdW": [0.19, 0.78, 3.5, 4.8, 5.7], "RPBE": [0.91, 1.55, -4.7, -2.0, -0.1], "bonds_at_the_saddle": "Ir–C 2.31 Å", "log10_prefactor": 11.6}, {"step": "cyclo[CH2CHCHCHCHCH]* → C6H6* + H*", "values": "as above"}, {"step": "(MeCp)* → cyclo[C(CH2)CHCHCHCH]* + H*", "values": "as above"}, {"step": "cyclo[C(CH2)CHCHCHCH]* → cyclo[C(CH)CHCHCHCH]* + H*", "values": "as above"}, {"step": "C6H6* → C6H6(g)", "rev-vdW-DF2": [2.29, 2.29, -6.0, -1.8, 1.1], "r²SCAN+rVV10": [2.73, 2.73, -10.8, -5.8, -2.3], "optB88-vdW": [2.04, 2.04, -3.4, 0.3, 2.9], "RPBE": [0.5, 0.5, 13.0, 13.1, 13.1], "log10_prefactor": 18.3}, {"step": "cyclo[C(CH)CHCHCHCH]* → cyclo[C(C)CHCHCHCH]* + H*", "values": "as above"}, {"step": "cyclo[C(C)CHCHCHCH]* → cyclo[C(C)CCHCHCH]* + H*", "values": "as above"}, {"step": "cyclo[C(C)CCHCHCH]* → CCHCHCHCC*", "values": "as above"}, {"step": "CCHCHCHCC* → CCHCHCHC* + C*", "values": "as above"}, {"step": "2 H* → H2*", "times": "3", "rev-vdW-DF2": [0.96, 1.01, 4.0, 6.0, 7.3], "r²SCAN+rVV10": [1.18, 1.19, 2.2, 4.4, 6.0], "optB88-vdW": [0.88, 0.95, 4.7, 6.5, 7.8], "RPBE": [0.77, 0.93, 4.9, 6.7, 7.9], "bonds_at_the_saddle": "H–H 0.76 Å", "log10_prefactor": 14.9}, {"step": "H2* → H2(g)", "times": "3", "rev-vdW-DF2": [0.05, 0.05, 11.1, 11.0, 11.0], "r²SCAN+rVV10": [0.06, 0.06, 11.0, 10.9, 10.9], "optB88-vdW": [0.06, 0.06, 11.0, 10.9, 10.9], "RPBE": [-0.02, 0.0, 11.8, 11.6, 11.5], "log10_prefactor": 11.4}, {"step": "Ir* → Ir(s)", "values": "as above"}]}, "by_thermodynamics": {"about": "Each reactant's most favourable overall reaction by itself or with the film, whatever its rate, among the calculated solids and this network's gases, by rev-vdW-DF2's free energy at 300 °C.", "Ir(MeCp)(chd)": {"reaction": "Ir(MeCp)(chd)(g) → Ir(s) + 33/4 C(s) + 15/4 CH4(g)", "electronic energy, and free energy at 200, 300 and 400 °C with each gas at 1 bar, in eV": {"rev-vdW-DF2": [-5.45, -7.22, -7.55, -7.87], "r²SCAN+rVV10": [-5.63, -7.41, -7.73, -8.05], "optB88-vdW": [-5.64, -7.41, -7.74, -8.06], "RPBE": [-4.45, -6.23, -6.56, -6.87]}, "agreement": "The functionals agree on the sign at 300 °C, where they differ by up to 1.18 eV, or 16% of its mean size."}, "CH3CH(CH3)OH": {"reaction": "CH3CH(CH3)OH(g) → 1/2 C(s) + 1/2 CO2(g) + 2 CH4(g)", "electronic energy, and free energy at 200, 300 and 400 °C with each gas at 1 bar, in eV": {"rev-vdW-DF2": [-0.65, -1.7, -1.89, -2.07], "r²SCAN+rVV10": [-0.63, -1.68, -1.87, -2.05], "optB88-vdW": [-0.7, -1.75, -1.94, -2.12], "RPBE": [-0.94, -1.99, -2.18, -2.36]}, "agreement": "The functionals agree on the sign at 300 °C, where they differ by up to 0.31 eV, or 16% of its mean size."}}, "decomposition_in_the_gas": {"method": "Single points in Gaussian bases in our DFT code, on PBE0-D3(BJ) structures, for the single steps that a search with the learned potential OrbMol-v2 found likeliest. Saddles have transition-state theory's rates, and bonds that break without one a ceiling, from rejoining at every collision. The rates are for 10 Pa of the vapour in 100 Pa of N2, and are forward ones alone, so less is lost where the products rejoin. Surfaces, chains and routes of several steps aren't counted, and can be far faster. Against 5 measured rates of silanes' and aluminium alkyls' eliminations at high pressure, the rates were off by a mean factor of 18.1 in ωB97M-V, 19.8 in PBE0-D3(BJ) and 86.0 in r²SCAN-D4. As free-energy barriers, in ωB97M-V, 8 differences between them of over 0.2 eV (0.68 on average) were 29% off, and 100% had the right sign. So ωB97M-V missed our pass mark (tenfold, with differences under 50% off and 85% right in sign). No transition metal's rate was checked, nor the slowing at low pressure. These rates aren't in the simulation.", "Ir(MeCp)(chd)": {"fastest_at_400_°C": "Ir(MeCp)(chd) → IrH(chd) + cyclo[C(CH2)CHCHCHCH]", "doubts": ["A cyclic diene can pass its hydrogens to the metal and on to another ligand, or lose them as H2, in several steps, which the total lacks."], "log10 of a ceiling on the calculated channels' forward rate per second at 200, 300 and 400 °C": {"ωB97M-V": [-22.2, -14.9, -9.7], "PBE0-D3(BJ)": [-22.1, -14.8, -9.7], "r²SCAN-D4": [-19.7, -12.8, -7.9], "ωB97M(2)": [-24.3, -16.7, -11.3], "CCSD(T)": [-21.0, -13.8, -8.8]}}, "CH3CH(CH3)OH": {"fastest_at_400_°C": "CH3CH(CH3)OH → CH3CHCH2 + H2O", "log10 of the calculated channels' forward rate per second at 200, 300 and 400 °C": {"ωB97M-V": [-16.1, -10.9, -7.3], "PBE0-D3(BJ)": [-15.7, -10.5, -6.9], "r²SCAN-D4": [-14.0, -9.2, -5.6], "ωB97M(2)": [-16.6, -11.3, -7.6], "CCSD(T)": [-16.9, -11.6, -7.8]}}}}, "simulated_growth": {"about": "Simulated every 25 °C. Growth is the metal's atoms a nm² in the last cycle, and counts from 0.15. It's unlimited, as in chemical vapour deposition, if it's over 30 or if a dose of the precursor by itself still deposits over a quarter as much after 200 to 1,900 s of it, on the shared steps, which lack any traps or routes that this cycle's add. That deposit may then still be changing, by tenfold or more. What one reactant deposits otherwise is named at about that share, and etching is a net loss of the metal. Such rates assume an endless supply of gas. Self-limited growth needn't be saturated, since the cycle may clear the residues that stop a reactant by itself. A window is where growth is self-limited, the metal's share of the deposit is within 9 at.% of the film's, the precursor doesn't go on depositing with its residues, and no foreign solid is named. One is named only if it's favoured at the end of every dose (in unlimited growth, of the precursor's), among the elements and the incomplete set of compounds, nearly all binary, that were calculated. The face also has to hold over one atom a nm² of each of its foreign elements, even if only in whole ligands, so a solid may be favoured within a window too. Of several, the one that gains most for each of its atoms is named, though another may be more stable. All four functionals put every checked deposition from a halide, a carbonyl or RuO4 too far uphill, by about half of its enthalpy's mean size, so a lack of growth, or etching, may be false even where they agree.", "doubt": "The precursor's carbon has no sink in the model's main runs, so any that stays shuts the face, and limits the growth by assumption. A lack of deposition by the precursor alone, or a window's upper end, is therefore no sign that it's stable. In the other limit, if its carbon can also become graphite with no barrier, which may be too easy, the precursor alone first goes on depositing at 425 °C in rev-vdW-DF2. Only bare C atoms and chains become graphite, so any other fragments can jam the face, and delay that by over 100 K.", "rev-vdW-DF2": {"outcomes": {"50 to 650 °C": "no growth of Ir, with solid C favoured"}, "°C": [100, 150, 200, 250, 300, 350, 400], "Ir in a cycle": [0, 0, 0, 0, 0, 0, 0], "Ir from the precursor alone, with no sink for its carbon": [0, 0, 0, 0, 0, 0, 0], "Ir from the precursor alone, if its residues can form solids, and its carbon graphite, with no barrier": [0, 0, 0, 0, 0, 0, 0], "C left in broken ligands by its first dose": [15, 14, 15, 15, 17, 18, 17], "at_400_°C_where_the_cycles_give_no_growth": {"left_on_each_nm2": {"CCHCHC*": 2.6, "CCHCHCHC*": 1.6}, "most_limiting_step": "Ir(MeCp)(chd)* → Ir(cyclo[C(CH2)CHCHCHCH])(chd)* + H*, in the dose and purge of Ir(MeCp)(chd). Its barrier on the bare face is 0.60 eV. Made ten times faster both ways, it raises the growth a few cycles later from 0.00015 to 0.0014, the most of 24 tried that pile up no residue. Over the last 20 of 200 more cycles the mean growth is 0.0014 with that haste, and 0.00014 without."}}, "r²SCAN+rVV10": {"outcomes": {"50 to 650 °C": "no growth of Ir, with solid C favoured"}, "°C": [100, 150, 200, 250, 300, 350, 400], "Ir in a cycle": [0, 0, 0, 0, 0, 0, 0], "Ir from the precursor alone, with no sink for its carbon": [0, 0, 0, 0, 0, 0, 0], "Ir from the precursor alone, if its residues can form solids, and its carbon graphite, with no barrier": [0, 0, 0, 0, 0, 0, 0], "C left in broken ligands by its first dose": [15, 16, 16, 16, 18, 19, 19], "at_400_°C_where_the_cycles_give_no_growth": {"left_on_each_nm2": {"CCHCHCHC*": 3.1, "CCHCHC*": 0.86}, "most_limiting_step": "Ir(MeCp)(chd)* → Ir(cyclo[C(CH2)CHCHCHCH])(chd)* + H*, in the dose and purge of Ir(MeCp)(chd). Its barrier on the bare face is 0.62 eV. Made ten times faster both ways, it raises the growth a few cycles later from 0.00011 to 0.0011, the most of 19 tried that pile up no residue. Over the last 20 of 200 more cycles the mean growth is 0.001 with that haste, and 0.00011 without."}}, "optB88-vdW": {"outcomes": {"50 to 650 °C": "no growth of Ir, with solid C favoured"}, "°C": [100, 150, 200, 250, 300, 350, 400], "Ir in a cycle": [0, 0, 0, 0, 0, 0, 0], "Ir from the precursor alone, with no sink for its carbon": [0.018, 0, 0, 0, 0, 0, 0], "Ir from the precursor alone, if its residues can form solids, and its carbon graphite, with no barrier": [0.025, 0, 0, 0, 0, 0, 1.5], "C left in broken ligands by its first dose": [13, 16, 16, 17, 18, 19, 18], "at_400_°C_where_the_cycles_give_no_growth": {"left_on_each_nm2": {"CCHCHCHC*": 2.7, "CCHCHC*": 1.4}, "most_limiting_step": "Ir(MeCp)(chd)* → Ir(cyclo[CH2CHCHCHCHCH])(MeCp)* + H*, in the dose and purge of Ir(MeCp)(chd). Its barrier on the bare face is 0.49 eV. Made ten times faster both ways, it raises the growth a few cycles later from 0.0016 to 0.013, the most of 20 tried that pile up no residue. Over the last 20 of 200 more cycles the mean growth is 0.014 with that haste, and 0.0016 without."}}, "RPBE": {"outcomes": {"50 to 650 °C": "no growth of Ir"}, "°C": [100, 150, 200, 250, 300, 350, 400], "Ir in a cycle": [0, 0, 0, 0, 0, 0, 0], "Ir from the precursor alone, with no sink for its carbon": [0, 0, 0, 0, 0, 0, 0], "Ir from the precursor alone, if its residues can form solids, and its carbon graphite, with no barrier": [0, 0, 0, 0, 0, 0, 0], "C left in broken ligands by its first dose": [0, 0, 0, 0, 0, 0, 0], "at_400_°C_where_the_cycles_give_no_growth": {"left_on_each_nm2": {}, "most_limiting_step": "Ir(MeCp)(chd)* → Ir(cyclo[CH2CHCHCHCHCH])(MeCp)* + H*, in the dose and purge of Ir(MeCp)(chd). Its barrier on the bare face is 0.03 eV. Made ten times faster both ways, it raises the growth a few cycles later from 3e-05 to 5.4e-05, the most of 28 tried that pile up no residue. Over the last 20 of 200 more cycles the mean growth is 5.3e-05 with that haste, and 2.9e-05 without."}}, "rev-vdW-DF2, if every adsorbate crowds every other": {"50 to 650 °C": "no growth of Ir, with solid C favoured"}}, "one_simulated_cycle": {"about": "Cycle 100 of rev-vdW-DF2's simulation at 400 °C, on each nm². Only the largest amounts are given.", "doses": [{"dose": "Ir(MeCp)(chd)", "gases_given_off_less_taken_up": {}, "left_after_its_purge": {"CCHCHC*": 2.6, "CCHCHCHC*": 1.6}}, {"dose": "CH3CH(CH3)OH", "gases_given_off_less_taken_up": {}, "left_after_its_purge": {"CCHCHC*": 2.6, "CCHCHCHC*": 1.6}}]}, "simulated_window_up_to_400_°C": {"rev-vdW-DF2": "none", "r²SCAN+rVV10": "none", "optB88-vdW": "none", "RPBE": "none", "agreement": "No functional has one.", "rev-vdW-DF2, if every adsorbate crowds every other": "none"}}